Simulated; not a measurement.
{"formula": "BiVO2(SeO3)2", "space_group": "P2_1/c", "property": "relaxed structure and ground state", "method": {"name": "vdW-DF-cx", "program": "VASP 6.6.1", "in_general": "The crystal is relaxed with density functional theory in VASP, a plane-wave PAW code, using vdW-DF-cx, a nonlocal van der Waals functional, with spin. DFT starts from a learned potential's guess (PET-MAD or PET-OMat) where that lies near the starting structure, and from the starting structure too where the guess goes far. A few collinear magnetic orders are tried wherever a moment survives, and the relaxation keeps the starting symmetry unless such an order lowers it. All this is at 0 K, for perfectly ordered crystals, without zero-point energy, spin–orbit coupling or a Hubbard U. VASP gives the energies, forces and stresses, and our own optimiser moves the atoms and the cell, with the stress corrected for the finite cutoff.", "caveats": ["Spin–orbit coupling, which is left out, may narrow this gap. In our tests on 266 insulators with bismuth, pooled over methods from PBE and r²SCAN to hybrids and G₀W₀, it took 0.45 eV off the gap in the median, and up to 1.7."]}, "structure": {"cell": {"a": 6.777, "b": 7.143, "c": 27.048, "beta": 90.42}, "sites": [["Bi", "4e", 0.0733, 0.2344, 0.2858], ["Bi", "4e", 0.3758, 0.7312, 0.3183], ["V", "4e", 0.3635, 0.0376, 0.5551], ["V", "4e", 0.3877, 0.5198, 0.5574], ["Se", "4e", 0.0279, 0.2498, 0.4246], ["Se", "4e", 0.1139, 0.2335, 0.1675], ["Se", "4e", 0.2049, 0.7482, 0.9569], ["Se", "4e", 0.4537, 0.7362, 0.1797], ["O", "4e", 0.0171, 0.5924, 0.8016], ["O", "4e", 0.0291, 0.5636, 0.3032], ["O", "4e", 0.0493, 0.737, 0.135], ["O", "4e", 0.0978, 0.5599, 0.0496], ["O", "4e", 0.103, 0.5556, 0.5536], ["O", "4e", 0.1942, 0.7461, 0.3949], ["O", "4e", 0.3022, 0.2464, 0.0357], ["O", "4e", 0.3083, 0.2234, 0.2095], ["O", "4e", 0.2987, 0.7323, 0.2305], ["O", "4e", 0.3613, 0.5582, 0.4709], ["O", "4e", 0.3642, 0.5547, 0.968], ["O", "4e", 0.3738, 0.0626, 0.3068], ["O", "4e", 0.3743, 0.0931, 0.8036], ["O", "4e", 0.397, 0.0688, 0.6144], ["O", "4e", 0.422, 0.0465, 0.1151], ["O", "4e", 0.4304, 0.7514, 0.5587]], "relaxed_in": "vdW-DF-cx", "starting_structure": "a measured one from the Crystallography Open Database", "before_relaxation": {"space_group": "P2_1/c", "cell": {"a": 6.782, "b": 7.176, "c": 27.047, "beta": 90.3}, "sites": [["Bi", "4e", 0.0743, 0.2338, 0.289], ["Bi", "4e", 0.3823, 0.7316, 0.3182], ["V", "4e", 0.3599, 0.0396, 0.5529], ["V", "4e", 0.387, 0.5223, 0.5569], ["Se", "4e", 0.0298, 0.249, 0.4252], ["Se", "4e", 0.1079, 0.2353, 0.1683], ["Se", "4e", 0.2087, 0.7496, 0.9566], ["Se", "4e", 0.4562, 0.7366, 0.1801], ["O", "4e", 0.0179, 0.5936, 0.8022], ["O", "4e", 0.0274, 0.5639, 0.3044], ["O", "4e", 0.0385, 0.7354, 0.1347], ["O", "4e", 0.0947, 0.5642, 0.0505], ["O", "4e", 0.1004, 0.5615, 0.5552], ["O", "4e", 0.209, 0.747, 0.3954], ["O", "4e", 0.2946, 0.2479, 0.0342], ["O", "4e", 0.3042, 0.2288, 0.2076], ["O", "4e", 0.3075, 0.7336, 0.2304], ["O", "4e", 0.3613, 0.5626, 0.4719], ["O", "4e", 0.3646, 0.5622, 0.9705], ["O", "4e", 0.3732, 0.0655, 0.3074], ["O", "4e", 0.3741, 0.0946, 0.8054], ["O", "4e", 0.3984, 0.0696, 0.612], ["O", "4e", 0.4186, 0.0487, 0.114], ["O", "4e", 0.4385, 0.7485, 0.5601]]}}, "values": {"volume_Å3_per_atom": 13.64, "density_g_per_cm3": 5.54, "formation_energy_eV_per_atom": -1.401, "band_gap_eV": 2.17, "least_direct_gap_eV": 2.37, "magnetic_order": "none"}, "measured": ["The calculation began from the structure of COD 4315916 (Li et al., Inorganic Chemistry, 2010, doi:10.1021/ic100462r)."], "notes_on_the_results": {"notes": ["Relaxed BiVO₂(SeO₃)₂: space group P2_1/c, 96 atoms in the primitive cell, 13.64 Å³ per atom, 5.54 g/cm³", "Neighbours: Bi1 and Bi2 have 9 O at 2.27 to 2.78 Å. V1 and V2 have 6 O (2 at 1.63 to 1.68, 3 at 1.94 to 2.10 and 1 at 2.36 to 2.45 Å, the nearest two 102 to 104° apart) [VO₆ octahedron, uneven bonds, angles 73 to 104°]. Se1, Se2, Se3 and Se4 have 3 O at 1.68 to 1.78 Å [SeO₃ trigonal pyramid]. O1 has 1 Se at 1.74 Å and 3 Bi (1 at 2.40, 1 at 2.73 and 1 at 2.77 Å). O2 has 1 Se at 1.75 Å and 3 Bi (1 at 2.42, 1 at 2.67 and 1 at 2.78 Å). O3 and O6 have 1 Se at 1.68 to 1.69 Å and 1 Bi at 2.30 to 2.42 Å (Se–O–Bi 141 to 147°). O4 and O5 have 1 Se at 1.75 Å and 1 V at 1.94 to 1.95 Å (Se–O–V 126 to 135°). O7 and O16 have 2 V (1 at 1.68 and 1 at 2.07 to 2.10 Å) (133 to 157° apart). O8 has 1 Se at 1.73 Å and 2 Bi at 2.27 and 2.62 Å. O9, O12 and O13 have 1 Se at 1.74 Å and 2 Bi at 2.35 to 2.56 Å. O10 and O11 have 1 Se at 1.78 Å and 2 V (1 at 1.95 to 1.96 and 1 at 2.36 to 2.45 Å). O14 and O15 have 1 V at 1.63 to 1.64 Å and 1 Bi at 2.61 to 2.77 Å (V–O–Bi 142 to 150°). The shortest V–V distance is 3.45 Å.", "The strongest bonds, judged by their lengths, form a three-dimensional network, which would be layers without the V–O bonds of 2.36 Å or more.", "DFT ends in this structure both from the starting structure and from a learned potential's guess.", "Formation energy: −1.401 eV per atom, from rhombohedral Bi (space group R-3m), bcc V (space group Im-3m), trigonal Se (space group P3_121) and O₂ molecules.", "Magnetism: no moments survive from a start with parallel spins.", "Band gap (vdW-DF-cx): 2.17 eV, indirect, from the zone-boundary point k = (0.5, 0.5, 0) to Γ. The least direct gap is 2.37 eV, at a point near k = (0, 0.29, 0). Spin–orbit coupling, which is left out, may narrow this gap. In our tests on 266 insulators with bismuth, pooled over methods from PBE and r²SCAN to hybrids and G₀W₀, it took 0.45 eV off the gap in the median, and up to 1.7. Here k is in the reciprocal axes of the conventional cell."]}, "run_times": {"this_calculation": ["The learned potential PET-OMat, first guess at the structure, which DFT may not use (96 atoms): 28 s on 4 vCPUs (Intel Xeon).", "VASP, vdW-DF-cx single point, 3 runs (96 atoms): from 21 min (9 k-points, spin-polarised, light settings) to 59 min (18 k-points) on 32 vCPUs, summing to 1.8 h.", "The learned potential PET-OMat, finite-difference Hessian to precondition DFT's relaxation, 2 runs (96 atoms): 59 to 65 s each on 4 vCPUs (AMD EPYC).", "VASP, vdW-DF-cx relaxation, 2 runs (96 atoms, 9 k-points): 2.0 h (7 steps) and 2.9 h (8 steps) on 32 vCPUs (AMD EPYC).", "VASP, vdW-DF-cx single point with band energies (96 atoms, 12 k-points, bands at 93 k-points): 7.2 h on 32 vCPUs (Intel Xeon).", "Together these used 443 vCPU-hours."]}}